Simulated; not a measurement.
{"formula": "In2(TeO3)3", "space_group": "Pnma", "property": "relaxed structure and formation energy", "method": {"name": "r²SCAN", "program": "our DFT code", "known_error": "On oxides and halides in our tests, it missed measured formation enthalpies by 0.07 eV per atom and volumes by 1% on average. Its competing phases and elements may have used any of our builds. Put on one zero, their energies agreed within 0.13 meV per atom in nine of ten, but about one magnetic run in fifty ended in another state."}, "notes": ["A learned potential took the relaxation's first steps, and DFT finished it. No distortion of lower symmetry was looked for, except any that an order of spins or orbitals brings, so the crystal may be unstable against one.", "The values with spin–orbit coupling rest on a further run, with no atom moved. All the others leave it out. In our tests on six compounds, our DFT code and VASP differed by 0.01 eV per atom on average in the coupling's effect on the formation energy.", "The hull is built from a list of measured and predicted phases of these elements, in the same method. Most of those were relaxed by a learned potential and then loosely by DFT, which in a few left the potential's cell as it was.", "A label such as Te1 counts that element's sites, in the structure's order.", "Our list of phases has no other structure of this formula, so none was compared.", "The gap in r²SCAN is typically 20 to 30% too narrow, by our tests."], "structure": {"cell": {"a": 8.151, "b": 18.334, "c": 5.483}, "sites": [["In", "8d", 0.1872, 0.0632, 0.2065], ["Te", "4c", 0.1535, 0.25, 0.272], ["Te", "8d", 0.1354, 0.6303, 0.1854], ["O", "4c", 0.3552, 0.25, 0.4461], ["O", "8d", 0.065, 0.572, 0.9087], ["O", "8d", 0.1534, 0.1242, 0.5417], ["O", "8d", 0.1772, 0.5414, 0.3757], ["O", "8d", 0.2087, 0.1734, 0.0513]], "relaxed_in": "r²SCAN", "before_relaxation": {"source": "a calculated one from the Materials Project", "space_group": "Pnma", "cell": {"a": 8.141, "b": 18.313, "c": 5.475}, "sites": [["In", "8d", 0.1869, 0.0631, 0.2062], ["Te", "4c", 0.153, 0.25, 0.2722], ["Te", "8d", 0.135, 0.631, 0.1859], ["O", "4c", 0.3555, 0.25, 0.4457], ["O", "8d", 0.0655, 0.5722, 0.9091], ["O", "8d", 0.1535, 0.1249, 0.5419], ["O", "8d", 0.177, 0.5418, 0.3747], ["O", "8d", 0.2089, 0.1737, 0.05]]}}, "values": {"formation_energy_eV_per_atom": -1.386, "energy_above_hull_meV_per_atom": 0, "cohesive_energy_eV_per_atom": 4.04, "band_gap_eV": 3.57, "gap_is_direct": false, "least_direct_gap_eV": 3.59, "density_g_per_cm3": 6.13, "volume_Å3_per_atom": 14.63, "magnetic_order": "none", "formation_energy_with_spin_orbit_eV_per_atom": -1.372, "band_gap_with_spin_orbit_eV": 3.52, "least_direct_gap_with_spin_orbit_eV": 3.54, "dimensions_of_bonding": 3, "is_polar": false, "nearest_neighbours_Å": {"Te–O": 1.9, "In–O": 2.13}, "neighbours": {"In": "6 O at 2.13 to 2.31 Å [InO₆ octahedron, angles 71 to 105°]", "Te1": "3 O (1 at 1.90 and 2 at 1.91 Å) [TeO₃ trigonal pyramid]", "Te2": "3 O (1 at 1.90, 1 at 1.94 and 1 at 1.96 Å) [TeO₃ trigonal pyramid]", "O1": "1 Te at 1.90 Å", "O2 and O4": "1 Te at 1.94 to 1.96 Å and 2 In at 2.13 to 2.31 Å", "O3 and O5": "1 Te at 1.90 to 1.91 Å and 1 In at 2.17 to 2.20 Å (Te–O–In 105 to 114°)"}, "shortest_distances_of_other_pairs_Å": {"In–In": 3.73}, "lowest_mixture_of_other_formulas": [{"formula": "In2TeO6", "space_group": "P321", "share_of_atoms": 0.643, "formation_energy_eV_per_atom": -1.581, "structure_is_from": "the Materials Project"}, {"formula": "TeO2", "space_group": "P4_32_12", "share_of_atoms": 0.321, "formation_energy_eV_per_atom": -1.056, "structure_is_from": "the Materials Project"}, {"formula": "Te", "share_of_atoms": 0.036}], "energy_above_that_mixture_meV_per_atom": -29}, "notes_on_the_results": {"notes": ["Through its 6 O, In shares an edge with 1 Te, and corners with 4 In (In–O–In 121 to 133°) and 4 Te. Through its 3 O, Te1 shares corners with 2 In. Through its 3 O, Te2 shares an edge with 1 In, and corners with 3 In.", "The formation energy is relative to tetragonal In, trigonal Te and O₂ molecules.", "The relaxed crystal is itself among the listed phases, one from the Materials Project, and the Materials Project or the COD lists a sample in its space group.", "No moments survive from a start with parallel spins.", "The band gap is indirect, from Γ to a point near k = (0.33, 0, 0.06). At their nearest, the two edges' k-points lie 0.26 Å⁻¹ apart. The least direct gap lies at a point near k = (0, 0, 0.07). Here k is in the reciprocal axes of the conventional cell."]}, "run_times": {"relaxation_and_ground_state": ["The learned potential PET-MAD, first guess at the structure, which DFT may not use (56 atoms): 17 s on 4 vCPUs (AMD EPYC).", "Our DFT code, r²SCAN single point, 3 runs (56 atoms): from 46 s (8 k-points) to 65 s (48 k-points) on 4 vCPUs (Intel Xeon), summing to 2.8 min.", "Our DFT code, r²SCAN relaxation (56 atoms, 12 k-points, 7 steps): 68 s on 4 vCPUs (Intel Xeon 6975P-C).", "Our DFT code, r²SCAN single point with band energies, 2 runs (56 atoms, 12 k-points): 21 s (bands at 18 k-points) and 30 s (bands at 33 k-points) on 16 vCPUs.", "Our DFT code, r²SCAN single point with band energies (56 atoms, 12 k-points, bands at 15 k-points): 46 s on 4 vCPUs (Intel Xeon 6975P-C).", "Our DFT code, r²SCAN+SOC single point with band energies (56 atoms, 8 k-points, bands at 14 k-points): 54 s on 16 vCPUs (AMD EPYC).", "Together these used 48 vCPU-minutes."]}}